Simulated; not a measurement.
{"subject": "Diffusion of Au along the coincidence interface of Mo(110) with Ti-terminated TiN(111)", "series": ["Solutes and the host's own atoms diffusing along the coincidence interface of Mo(110) with Ti-terminated TiN(111), in which the moving element changes", "Diffusion of Au along interfaces of Mo (bcc), in which the liner or cap changes"], "method": "Plane-wave PAW r²SCAN, at a cutoff of 510 eV, with no spin–orbit coupling, zero-point energy, tunnelling or entropy. The periodic cell has 175 sites and one defect, 7.7 Å from its images. Its size is fixed, as are the atoms at its second interface, 13.5 Å away through the Mo and 9.6 Å on the other side. The perfect crystal's cell has 128 sites, and meshes that are about as dense. A learned potential proposed the defect's forms and the hops between them, some of several atoms at once, from 4.5 Å into the Mo, where heights are negative, to 1.0 Å beyond the interface. The guest wasn't tried on the sites of the TiN or inside that, where it may lie lower. An optimiser of ours then relaxed on r²SCAN's forces the forms that might be lowest, and the forms and saddles of the lowest routes, aiming at 0.03 eV/Å, on 4 k-points and with a Gaussian smearing of 0.25 eV. Those runs had no spin. It passed by those of the host's hops that the potential, corrected by the case's DFT results, put about 0.3 eV or more under their route's top. Hops in which atoms pass from site to site in a ring round the cell were left out. Each relaxed hop was traced from end to end, in steps that move no atom by more than about 1 Å, so a short one may have no points but its ends and its top. No frequencies were calculated. Each energy is a single point on 24 k-points, with a search for lower electronic states, extrapolated from a smearing of 0.15 eV. There the program solves a few k-points and interpolates to the rest, and the search's trials take a coarser mesh. The other methods are such single points on r²SCAN's deciding structures, on 24 k-points, scaled to their own volume of Mo: PBEsol (480 eV, lengths × 0.9932) and RPBE (480 eV, lengths × 1.008). Lengths, charges and moments are r²SCAN's. A route is a chain of hops that carries Au on without end, at least partly along the named direction, and its migration barrier is its highest point over that defect's lowest form. A guest and its vacancy or extra atom travel together, within about half the cell's width, so routes on which they part are left out. Each activation energy counts from the lowest state in its own cell, so where the interface binds the mover it can have a higher one than the crystal and still carry more. An activation energy adds the cost of forming that defect from the lowest state of Au in the same cell, with the host's atoms taken from or given to the perfect crystal.", "known_errors": "In random cases without a gap, a second search, twice as hard and on another potential, changed the easiest direction's value by 0.03 eV on average (2% of the mean value), and by over 0.1 eV in 4 of 32, and the other direction's by 0.02 eV on average (1% of the mean value), and by over 0.1 eV in 3 of 32. In tests, mostly of metals' grain boundaries, a new search in a cell of about twice the area changed the easiest direction's value by 0.15 eV on average (8% of the mean value), and by over 0.1 eV in 7 of 12, and the other direction's by 0.13 eV on average (6% of the mean value), and by over 0.1 eV in 3 of 11. One ordered boundary or interface at 0 K isn't a real one, which is more disordered and has many routes.", "lab_check": "This sort missed its lab check, of activation energies along wires' interfaces. Differences between liners or caps were off by 0.39 eV, or 128% of their measured size. Real liners and caps are often amorphous, and ours are crystals.", "clean_interface": {"method": "r²SCAN", "surface_cells_of_wire_and_partner": [14, 13], "angle_between_their_shortest_lattice_vectors_deg": 0.8, "wire_strain_percent": 0, "partner_principal_strains_percent": [0.2, -2.7], "wire_thickness_A": 13.5, "partner_thickness_A": 9.7, "wire_atoms_in_a_full_layer": 14, "wire_atoms_added_at_the_interface": 0, "wires_outer_layers": [{"atoms": 14, "spacing_from_the_partners_first_layer_A": 2.35}], "pairs_across_the_interface": {"Mo-N": {"shortest_A": 3.59}, "Mo-Ti": {"shortest_A": 2.71, "within_3.77_A": {"pairs_per_nm2": 51.9, "mean_A": 3.07}}}, "work_of_separation_J_m2": 5.09, "work_of_parting_one_layer_within_the_wire_J_m2": 6.05, "found_by": "learned potentials' searches over translations and the number of the wire's atoms, with the lowest forms relaxed in r²SCAN. The orientation and termination were chosen, and the interface was kept sharp."}, "in_the_perfect_crystal": [{"defect": "Au on a site", "searched": {"PET-MAD": {"starts": 5, "forms": 1}, "r²SCAN": {"forms": 1}}, "forms": [{"form": "A", "Au": {"neighbours_A": {"Mo": [2.8, 2.8, 2.8, 2.8, 2.8, 2.8, 2.8, 2.8, 3.11, 3.11, 3.11, 3.11, 3.11, 3.11]}, "next_atom_beyond_those_A": 4.46, "Voronoi_volume_A3": 16.3, "from_the_nearest_Mo_site_A": 0.0, "Bader_charge_e": -1.15}, "over_the_lowest_form_eV": {"r²SCAN": 0.0}}], "lowest_form_over_the_lowest_state_of_Au_here_eV": {"r²SCAN": 0.0, "PBEsol": 0.0, "RPBE": 0.0}}, {"defect": "Au in place of Mo, with one Mo vacancy", "searched": {"PET-MAD": {"starts": 25, "forms": 6, "paths": 15}, "r²SCAN": {"forms": 2, "paths": 2}}, "forms": [{"form": "A", "Au": {"neighbours_A": {"Mo": [2.73, 2.73, 2.73, 2.85, 2.85, 2.86, 2.95, 2.95, 2.95, 3.01, 3.29, 3.29, 3.29]}, "next_atom_beyond_those_A": 4.22, "Voronoi_volume_A3": 18.1, "from_the_nearest_Mo_site_A": 0.28, "Bader_charge_e": -1.07}, "emptiest_Mo_site_before_it_was_emptied": {"neighbours_A": {"Mo": [2.73, 2.73, 2.73, 2.73, 2.73, 2.73, 2.73, 2.73, 3.15, 3.15, 3.15, 3.15, 3.15, 3.15]}, "next_atom_beyond_those_A": 4.46, "Voronoi_volume_A3": 15.6}, "nearest_atom_to_that_site_now_A": 2.45, "Au_to_that_A": 2.45, "over_the_lowest_form_eV": {"r²SCAN": 0.0}}, {"form": "B", "Au": {"neighbours_A": {"Mo": [2.79, 2.8, 2.8, 2.8, 2.8, 2.8, 2.81, 2.81, 3.09, 3.09, 3.09, 3.1, 3.13, 3.13]}, "next_atom_beyond_those_A": 4.44, "Voronoi_volume_A3": 16.4, "from_the_nearest_Mo_site_A": 0.03, "Bader_charge_e": -1.14}, "emptiest_Mo_site_before_it_was_emptied": {"neighbours_A": {"Mo": [2.73, 2.73, 2.73, 2.73, 2.73, 2.73, 2.73, 2.73, 3.15, 3.15, 3.15, 3.15, 3.15, 3.15]}, "next_atom_beyond_those_A": 4.46, "Voronoi_volume_A3": 15.6}, "nearest_atom_to_that_site_now_A": 2.68, "Au_to_that_A": 4.43, "over_the_lowest_form_eV": {"r²SCAN": 0.69}}], "lowest_form_over_the_lowest_state_of_Au_here_eV": {"r²SCAN": 2.37, "PBEsol": 2.31, "RPBE": 2.11}, "main_hops": [{"hop": 1, "between_forms": ["A", "A"], "atoms_that_move_A": [["Au", 2.17]], "Au_at_the_top": {"neighbours_A": {"Mo": [2.7, 2.7, 2.7, 2.7, 2.7, 2.7]}, "next_atom_beyond_those_A": 3.37, "Voronoi_volume_A3": 19.7, "Bader_charge_e": -0.93}, "top_over_its_two_ends_eV": {"r²SCAN": [0.65, 0.65]}, "top_over_the_lowest_form_eV": {"r²SCAN": 0.65}}, {"hop": 2, "between_forms": ["A", "B"], "atoms_that_move_A": [["Mo", 2.68]], "Mo_at_the_top": {"neighbours_A": {"Mo": [2.64, 2.64, 2.64, 2.72, 2.72, 2.81, 3.15, 3.15], "Au": [2.93]}, "next_atom_beyond_those_A": 3.61, "Voronoi_volume_A3": 18.8, "Bader_charge_e": 0.18}, "top_over_its_two_ends_eV": {"r²SCAN": [1.45, 0.76]}, "top_over_the_lowest_form_eV": {"r²SCAN": 1.45}}], "lowest_route_in_any_direction": {"hops_in_a_repeat": 7, "repeat_A": 2.74, "highest_hop": 2, "migration_barrier_eV": {"r²SCAN": 1.45, "PBEsol": 1.35, "RPBE": 1.3}}}, {"defect": "Au as an interstitial, or on a site beside an interstitial Mo atom", "not_calculated": "The learned potential put this defect's forms, and any routes that it found, over 1 eV above another's."}], "at_the_interface": [{"defect": "Au on a site", "searched": {"PET-MAD": {"starts": 44, "forms": 28}, "r²SCAN": {"forms": 8}}, "forms": [{"form": "A", "Au": {"height_A": -1.02, "neighbours_A": {"Ti": [2.67, 2.88, 2.9], "Mo": [2.79, 2.82, 2.83, 2.85, 2.85, 2.91, 3.02, 3.1, 3.19, 3.25]}, "next_atom_beyond_those_A": 3.68, "Voronoi_volume_A3": 16.8, "from_the_nearest_Mo_site_A": 0.17, "Bader_charge_e": -1.46}, "over_the_lowest_form_eV": {"r²SCAN": 0.0}}, {"form": "B", "Au": {"height_A": -1.02, "neighbours_A": {"Ti": [2.67, 2.84, 2.95], "Mo": [2.77, 2.82, 2.83, 2.85, 2.85, 2.9, 3.0, 3.08, 3.21, 3.23]}, "next_atom_beyond_those_A": 3.69, "Voronoi_volume_A3": 16.7, "from_the_nearest_Mo_site_A": 0.16, "Bader_charge_e": -1.46}, "over_the_lowest_form_eV": {"r²SCAN": 0.01}}, {"form": "C", "Au": {"height_A": -1.06, "neighbours_A": {"Ti": [2.66, 2.92, 3.0], "Mo": [2.76, 2.79, 2.8, 2.83, 2.86, 2.89, 3.05, 3.17, 3.18, 3.19], "N": [3.42]}, "next_atom_beyond_those_A": 3.95, "Voronoi_volume_A3": 16.8, "from_the_nearest_Mo_site_A": 0.15, "Bader_charge_e": -1.4}, "over_the_lowest_form_eV": {"r²SCAN": 0.04}}], "lowest_form_over_the_lowest_state_of_Au_here_eV": {"r²SCAN": 0.0, "PBEsol": 0.0, "RPBE": 0.0}}, {"defect": "Au in place of Mo, with one Mo vacancy", "searched": {"PET-MAD": {"starts": 312, "forms": 283, "paths": 515}, "r²SCAN": {"forms": 35, "paths": 16, "further_tops_looked_at": 19}}, "forms": [{"form": "A", "Au": {"height_A": -1.03, "neighbours_A": {"Ti": [2.66, 2.78, 3.33, 3.34], "Mo": [2.75, 2.79, 2.88, 2.95, 3.02, 3.03, 3.05, 3.37, 3.46], "N": [3.48]}, "next_atom_beyond_those_A": 3.99, "Voronoi_volume_A3": 19.2, "from_the_nearest_Mo_site_A": 0.31, "Bader_charge_e": -1.38}, "emptiest_Mo_site_before_it_was_emptied": {"height_A": -1.21, "neighbours_A": {"Mo": [2.68, 2.68, 2.69, 2.71, 2.74, 2.75, 3.12, 3.14, 3.19, 3.22], "Ti": [2.73, 3.05, 3.12]}, "next_atom_beyond_those_A": 3.61, "Voronoi_volume_A3": 16.2}, "nearest_atom_to_that_site_now_A": 2.43, "Au_to_that_A": 2.43, "over_the_lowest_form_eV": {"r²SCAN": 0.0}}, {"form": "B", "Au": {"height_A": -1.08, "neighbours_A": {"Ti": [2.67, 2.76, 3.38, 3.42], "Mo": [2.82, 2.82, 2.85, 2.85, 2.93, 3.07, 3.08, 3.21, 3.27], "N": [3.49]}, "next_atom_beyond_those_A": 4.1, "Voronoi_volume_A3": 18.5, "from_the_nearest_Mo_site_A": 0.15, "Bader_charge_e": -1.38}, "emptiest_Mo_site_before_it_was_emptied": {"height_A": -1.2, "neighbours_A": {"Mo": [2.66, 2.69, 2.71, 2.71, 2.73, 2.75, 3.13, 3.14, 3.15, 3.22], "Ti": [2.72, 3.0, 3.15]}, "next_atom_beyond_those_A": 3.6, "Voronoi_volume_A3": 16.1}, "nearest_atom_to_that_site_now_A": 2.57, "Au_to_that_A": 2.62, "over_the_lowest_form_eV": {"r²SCAN": 0.05}}, {"form": "C", "Au": {"height_A": -1.08, "neighbours_A": {"Ti": [2.65, 2.79, 3.25], "Mo": [2.82, 2.83, 2.83, 2.85, 2.89, 3.07, 3.11, 3.15, 3.26]}, "next_atom_beyond_those_A": 3.55, "Voronoi_volume_A3": 18.4, "from_the_nearest_Mo_site_A": 0.12, "Bader_charge_e": -1.4}, "emptiest_Mo_site_before_it_was_emptied": {"height_A": -1.21, "neighbours_A": {"Mo": [2.68, 2.68, 2.69, 2.71, 2.74, 2.75, 3.12, 3.14, 3.19, 3.22], "Ti": [2.73, 3.05, 3.12]}, "next_atom_beyond_those_A": 3.61, "Voronoi_volume_A3": 16.2}, "nearest_atom_to_that_site_now_A": 2.61, "Au_to_that_A": 2.68, "over_the_lowest_form_eV": {"r²SCAN": 0.06}}, {"form": "D", "Au": {"height_A": -1.02, "neighbours_A": {"Ti": [2.69, 2.74, 3.19, 3.49], "Mo": [2.77, 2.79, 2.87, 2.97, 3.0, 3.04, 3.07, 3.38, 3.51], "N": [3.51]}, "next_atom_beyond_those_A": 3.93, "Voronoi_volume_A3": 19.3, "from_the_nearest_Mo_site_A": 0.28, "Bader_charge_e": -1.38}, "emptiest_Mo_site_before_it_was_emptied": {"height_A": -1.19, "neighbours_A": {"Mo": [2.68, 2.7, 2.72, 2.73, 2.74, 2.76, 3.12, 3.15, 3.2, 3.22], "Ti": [2.74, 2.94, 3.27]}, "next_atom_beyond_those_A": 3.61, "Voronoi_volume_A3": 16.4}, "nearest_atom_to_that_site_now_A": 2.48, "Au_to_that_A": 2.48, "over_the_lowest_form_eV": {"r²SCAN": 0.07}}, {"form": "E", "Au": {"height_A": -1.07, "neighbours_A": {"Ti": [2.73, 2.77, 3.03], "Mo": [2.78, 2.78, 2.81, 2.91, 2.99, 3.01, 3.05, 3.31, 3.32], "N": [3.41]}, "next_atom_beyond_those_A": 3.82, "Voronoi_volume_A3": 18.6, "from_the_nearest_Mo_site_A": 0.26, "Bader_charge_e": -1.35}, "emptiest_Mo_site_before_it_was_emptied": {"height_A": -1.17, "neighbours_A": {"Mo": [2.68, 2.71, 2.72, 2.74, 2.75, 2.76, 3.09, 3.13, 3.15, 3.17], "Ti": [2.71, 2.83, 3.32]}, "next_atom_beyond_those_A": 3.59, "Voronoi_volume_A3": 16.0}, "nearest_atom_to_that_site_now_A": 2.49, "Au_to_that_A": 2.49, "over_the_lowest_form_eV": {"r²SCAN": 0.14}}, {"form": "F", "Au": {"height_A": -1.09, "neighbours_A": {"Ti": [2.62, 2.92, 3.13], "Mo": [2.81, 2.81, 2.82, 2.84, 2.85, 3.05, 3.06, 3.08, 3.25], "N": [3.46]}, "next_atom_beyond_those_A": 3.84, "Voronoi_volume_A3": 18.3, "from_the_nearest_Mo_site_A": 0.17, "Bader_charge_e": -1.38}, "emptiest_Mo_site_before_it_was_emptied": {"height_A": -1.17, "neighbours_A": {"Mo": [2.7, 2.72, 2.73, 2.73, 2.76, 2.77, 3.13, 3.16, 3.19, 3.22], "Ti": [2.78, 2.85]}, "next_atom_beyond_those_A": 3.43, "Voronoi_volume_A3": 16.5}, "nearest_atom_to_that_site_now_A": 2.45, "Au_to_that_A": 2.66, "over_the_lowest_form_eV": {"r²SCAN": 0.28}}, {"form": "G", "Au": {"height_A": -1.09, "neighbours_A": {"Ti": [2.68, 2.9, 3.06], "Mo": [2.74, 2.79, 2.83, 2.83, 2.86, 2.88, 3.1, 3.17, 3.18], "N": [3.45]}, "next_atom_beyond_those_A": 3.81, "Voronoi_volume_A3": 17.3, "from_the_nearest_Mo_site_A": 0.13, "Bader_charge_e": -1.48}, "emptiest_Mo_site_before_it_was_emptied": {"height_A": -3.39, "neighbours_A": {"Mo": [2.66, 2.72, 2.72, 2.73, 2.73, 2.73, 2.74, 2.76, 3.12, 3.14, 3.14, 3.14, 3.15, 3.15]}, "next_atom_beyond_those_A": 4.38, "Voronoi_volume_A3": 15.5}, "nearest_atom_to_that_site_now_A": 2.62, "Au_to_that_A": 3.17, "over_the_lowest_form_eV": {"r²SCAN": 0.88}}], "lowest_form_over_the_lowest_state_of_Au_here_eV": {"r²SCAN": 2.27, "PBEsol": 2.28, "RPBE": 2.02}, "main_hops": [{"hop": 1, "between_forms": ["B", "F"], "atoms_that_move_A": [["Au", 2.55]], "Au_at_the_top": {"height_A": -1.08, "neighbours_A": {"Ti": [2.51], "Mo": [2.68, 2.71, 2.79, 2.8]}, "next_atom_beyond_those_A": 3.13, "Voronoi_volume_A3": 20.2, "Bader_charge_e": -1.19}, "top_over_its_two_ends_eV": {"r²SCAN": [1.05, 0.82]}, "top_over_the_lowest_form_eV": {"r²SCAN": 1.1}}, {"hop": 2, "between_forms": ["B", "one that isn't listed"], "atoms_that_move_A": [["Mo", 2.64]], "Mo_at_the_top": {"height_A": -1.99, "neighbours_A": {"Mo": [2.59, 2.64, 2.7, 2.71, 2.77], "Au": [2.73]}, "next_atom_beyond_those_A": 3.1, "Voronoi_volume_A3": 19.2, "Bader_charge_e": 0.1}, "top_over_the_lowest_form_eV": {"r²SCAN": 1.48}}, {"hop": 3, "between_forms": ["G", "one that isn't listed"], "atoms_that_move_A": [["Mo", 2.55]], "Mo_at_the_top": {"height_A": -2.41, "neighbours_A": {"Mo": [2.64, 2.64, 2.65, 2.68, 2.74], "Au": [2.72]}, "next_atom_beyond_those_A": 3.23, "Voronoi_volume_A3": 19.3, "Bader_charge_e": 0.21}, "top_over_the_lowest_form_eV": {"r²SCAN": 1.5}}, {"hop": 4, "between_forms": ["one that isn't listed", "one that isn't listed"], "atoms_that_move_A": [["Mo", 2.66]], "Mo_at_the_top": {"height_A": -1.95, "neighbours_A": {"Mo": [2.62, 2.62, 2.71, 2.72, 2.72, 3.08, 3.11], "Au": [2.72], "Ti": [3.19]}, "next_atom_beyond_those_A": 3.65, "Voronoi_volume_A3": 19.1, "Bader_charge_e": 0.09}, "top_over_the_lowest_form_eV": {"r²SCAN": 1.52}}, {"hop": 5, "between_forms": ["G", "E"], "atoms_that_move_A": [["Mo", 2.66]], "Mo_at_the_top": {"height_A": -1.97, "neighbours_A": {"Mo": [2.6, 2.65, 2.66, 2.71, 2.72], "Au": [2.71]}, "next_atom_beyond_those_A": 3.09, "Voronoi_volume_A3": 19.0, "Bader_charge_e": 0.1}, "top_over_its_two_ends_eV": {"r²SCAN": [0.67, 1.42]}, "top_over_the_lowest_form_eV": {"r²SCAN": 1.56}}], "lowest_route_along_[-111]": {"hops_in_a_repeat": 17, "repeat_A": {"[-111]": 7.28, "[1-12]": 2.57}, "highest_hop": 5, "migration_barrier_eV": {"r²SCAN": 1.56, "PBEsol": 1.38, "RPBE": 1.38}}, "lowest_route_along_[1-12]": {"hops_in_a_repeat": 17, "repeat_A": {"[-111]": 7.28, "[1-12]": 2.57}, "highest_hop": 5, "migration_barrier_eV": {"r²SCAN": 1.56, "PBEsol": 1.38, "RPBE": 1.38}}}, {"defect": "Au as an interstitial, or on a site beside an interstitial Mo atom", "not_calculated": "The learned potential put this defect's forms, and any routes that it found, over 1 eV above another's."}], "result": {"in the perfect crystal": {"carried_in_r²SCAN_by": "Au in place of Mo, with one Mo vacancy", "activation_energy_eV": {"r²SCAN": 3.82, "PBEsol": 3.66, "RPBE": 3.4}}, "along [-111]": {"carried_in_r²SCAN_by": "Au in place of Mo, with one Mo vacancy", "activation_energy_eV": {"r²SCAN": 3.83, "PBEsol": 3.66, "RPBE": 3.39}}, "along [1-12]": {"carried_in_r²SCAN_by": "Au in place of Mo, with one Mo vacancy", "activation_energy_eV": {"r²SCAN": 3.83, "PBEsol": 3.66, "RPBE": 3.39}}, "segregation_energy_eV_negative_if_bound": {"r²SCAN": -1.01, "PBEsol": -0.98, "RPBE": -0.94}, "easiest_top_over_the_lowest_state_in_the_perfect_crystal_eV": {"r²SCAN": 2.83, "PBEsol": 2.68, "RPBE": 2.45}, "easiest_direction_less_the_perfect_crystal_eV": {"r²SCAN": 0.01, "PBEsol": 0.0, "RPBE": -0.01}, "agreement": "In r²SCAN, PBEsol and RPBE the difference is within 0.05 eV of zero.", "with_the_segregation_energy_counted": {"about": "That difference plus the segregation energy is the change in the activation energy of the flux of Au, while it's dilute and in equilibrium with the perfect crystal. A strongly bound one soon fills its sites, and then gains less.", "easiest_direction_less_the_perfect_crystal_eV": {"r²SCAN": -0.99, "PBEsol": -0.98, "RPBE": -0.95}, "agreement": "The methods agree on the sign. In r²SCAN, PBEsol and RPBE that flux has a lower activation energy along the interface. They span 0.04 eV, or 4% of the largest."}, "log10_rates": {"about": "The common logarithm of (kT/h) exp(−E/kT), per second, with that activation energy as E. The prefactor is assumed, and entropies and correlation are left out, so it may be off by a few powers of ten.", "at_100_C": {"easiest direction": {"r²SCAN": -38.8, "PBEsol": -36.5, "RPBE": -32.9, "spread": 5.9}, "perfect crystal": {"r²SCAN": -38.7, "PBEsol": -36.5, "RPBE": -33.0, "spread": 5.7}}, "at_400_C": {"easiest direction": {"r²SCAN": -15.5, "PBEsol": -14.3, "RPBE": -12.2, "spread": 3.3}, "perfect crystal": {"r²SCAN": -15.5, "PBEsol": -14.3, "RPBE": -12.3, "spread": 3.2}}}}, "structures": {"of": "Au in place of Mo, with one Mo vacancy, at the interface, relaxed in r²SCAN", "cell_A": [[7.2762, 2.5725, 0.0], [-1.819, 12.8626, 0.0], [1.4082, 1.3979, 23.1221]], "interface_at_z_A": 11.56, "symbols": "N N N N N N N N N N N N N Ti Ti Ti Ti Ti Ti Ti Ti Ti Ti Ti Ti Ti Mo Mo Mo Mo Mo Mo Mo Mo Mo Mo Mo Mo Mo Mo Ti Ti Ti Ti Ti Ti Ti Ti Ti Ti Ti Ti Ti N N N N N N N N N N N N N Ti Ti Ti Ti Ti Ti Ti Ti Ti Ti Ti Ti Ti N N N N N N N N N N N N N Ti Ti Ti Ti Ti Ti Ti Ti Ti Ti Ti Ti Ti Mo Mo Mo Mo Mo Mo Mo Mo Mo Mo Mo Mo Mo Mo Mo Mo Mo Mo Mo Mo Mo Mo Mo Mo Mo Mo Mo Mo Mo Mo Mo Mo Mo Mo Mo Mo Mo Mo Mo Mo Mo Mo Mo Mo Mo Mo Mo Mo Mo Mo Mo Mo Mo Mo Mo Mo Mo Mo Mo Mo Mo Mo Mo Mo Mo Mo Mo Mo Au", "lowest_form_A": [[0.02, 13.75, 18.85], [1.5, 11.16, 18.86], [6.19, 3.46, 18.85], [5.85, 13.73, 18.86], [7.36, 11.15, 18.87], [1.68, 6.02, 18.86], [2.94, 13.74, 18.85], [4.42, 11.15, 18.86], [5.99, 8.58, 18.86], [7.6, 6.03, 18.85], [3.03, 8.58, 18.87], [4.64, 6.02, 18.85], [3.26, 3.46, 18.85], [1.85, 2.61, 20.04], [1.47, 12.88, 20.05], [6.18, 5.19, 20.03], [5.85, 15.46, 20.05], [-0.0, 10.3, 20.05], [1.55, 7.74, 20.03], [4.77, 2.6, 20.05], [4.37, 12.88, 20.05], [5.86, 10.31, 20.04], [7.5, 7.76, 20.02], [2.92, 10.3, 20.05], [4.52, 7.74, 20.02], [3.21, 5.19, 20.02], [-0.44, 14.19, 22.39], [3.23, 3.9, 22.43], [2.43, 6.52, 22.39], [1.53, 9.12, 22.4], [0.56, 11.66, 22.37], [5.93, 3.9, 22.41], [5.13, 6.5, 22.4], [4.26, 9.12, 22.4], [3.32, 11.68, 22.38], [2.31, 14.2, 22.38], [7.82, 6.48, 22.42], [6.98, 9.1, 22.39], [6.07, 11.69, 22.39], [5.07, 14.22, 22.37], [4.38, 12.92, 12.76], [5.99, 10.28, 12.77], [1.39, 12.91, 12.72], [2.97, 10.31, 12.67], [4.66, 7.75, 12.74], [6.18, 5.18, 12.73], [0.05, 10.32, 12.74], [1.69, 7.75, 12.74], [3.27, 5.18, 12.72], [4.7, 2.6, 12.72], [0.34, 5.18, 12.73], [1.8, 2.6, 12.73], [5.79, 15.47, 12.73], [2.94, 12.04, 13.85], [4.51, 9.48, 13.89], [0.01, 12.03, 13.93], [1.58, 9.47, 13.9], [3.17, 6.91, 13.91], [4.69, 4.32, 13.92], [5.89, 12.04, 13.9], [0.22, 6.9, 13.91], [1.77, 4.33, 13.92], [3.25, 1.74, 13.93], [6.11, 6.91, 13.91], [7.61, 4.32, 13.93], [4.36, 14.61, 13.93], [2.91, 13.74, 15.12], [4.45, 11.18, 15.1], [-0.02, 13.75, 15.13], [1.53, 11.18, 15.11], [3.09, 8.62, 15.12], [4.63, 6.05, 15.13], [5.85, 13.74, 15.13], [0.13, 8.62, 15.12], [1.69, 6.05, 15.13], [3.22, 3.47, 15.13], [6.03, 8.61, 15.14], [7.57, 6.04, 15.13], [6.15, 3.46, 15.13], [1.48, 12.89, 16.39], [3.01, 10.32, 16.38], [5.83, 15.46, 16.39], [0.07, 10.32, 16.39], [1.63, 7.75, 16.38], [3.19, 5.17, 16.38], [4.41, 12.88, 16.39], [5.95, 10.32, 16.38], [7.53, 7.75, 16.38], [1.79, 2.6, 16.38], [4.57, 7.74, 16.38], [6.13, 5.17, 16.38], [4.72, 2.6, 16.39], [1.47, 14.6, 17.65], [2.98, 12.02, 17.64], [7.63, 4.32, 17.66], [0.05, 12.02, 17.65], [1.56, 9.44, 17.64], [3.12, 6.88, 17.64], [4.4, 14.6, 17.65], [5.9, 12.01, 17.65], [7.45, 9.44, 17.64], [1.75, 4.31, 17.65], [4.5, 9.44, 17.64], [6.07, 6.88, 17.64], [4.69, 4.32, 17.65], [4.6, 14.11, 1.48], [0.96, 1.24, 1.5], [0.06, 3.82, 1.53], [6.45, 8.96, 1.5], [5.52, 11.55, 1.47], [1.87, 14.1, 1.49], [2.78, 3.81, 1.52], [1.9, 6.39, 1.51], [0.98, 8.97, 1.48], [0.06, 11.54, 1.47], [5.5, 3.81, 1.51], [4.62, 6.39, 1.53], [3.72, 8.97, 1.49], [2.79, 11.54, 1.47], [3.7, 12.82, 3.72], [5.52, 15.39, 3.72], [6.44, 5.1, 3.74], [5.52, 7.68, 3.73], [4.61, 10.25, 3.72], [0.97, 12.82, 3.72], [1.89, 2.52, 3.74], [0.97, 5.1, 3.73], [0.06, 7.68, 3.71], [-0.84, 10.25, 3.72], [4.62, 2.52, 3.74], [3.71, 5.1, 3.74], [2.78, 7.68, 3.72], [1.88, 10.25, 3.72], [2.8, 11.53, 5.96], [4.62, 14.09, 5.98], [5.53, 3.8, 5.98], [4.62, 6.38, 5.96], [3.7, 8.95, 5.94], [0.07, 11.53, 5.96], [0.99, 1.23, 5.98], [0.07, 3.81, 5.96], [6.44, 8.96, 5.96], [5.52, 11.53, 5.95], [1.9, 14.09, 5.98], [2.8, 3.81, 5.96], [1.88, 6.39, 5.97], [0.97, 8.97, 5.96], [1.91, 10.23, 8.18], [3.75, 12.79, 8.22], [4.64, 2.52, 8.2], [3.7, 5.09, 8.2], [2.78, 7.67, 8.16], [-0.82, 10.25, 8.18], [5.55, 15.4, 8.21], [6.44, 5.09, 8.2], [5.51, 7.66, 8.18], [4.6, 10.23, 8.14], [1.04, 12.8, 8.22], [1.9, 2.52, 8.2], [0.97, 5.08, 8.18], [0.03, 7.68, 8.18], [1.02, 8.98, 10.35], [2.0, 14.11, 10.39], [2.8, 3.8, 10.41], [1.82, 6.35, 10.38], [4.72, 14.2, 10.38], [5.56, 3.83, 10.42], [4.54, 6.36, 10.39], [3.66, 8.95, 10.37], [0.2, 11.58, 10.38], [1.06, 1.26, 10.41], [7.32, 6.35, 10.4], [6.41, 8.89, 10.37], [5.24, 11.51, 10.53]], "top_of_the_easiest_route_A": [[0.02, 13.75, 18.85], [1.5, 11.16, 18.86], [6.19, 3.46, 18.85], [5.85, 13.73, 18.86], [7.36, 11.15, 18.87], [1.68, 6.02, 18.86], [2.94, 13.74, 18.85], [4.42, 11.15, 18.86], [5.99, 8.58, 18.86], [7.6, 6.03, 18.85], [3.03, 8.58, 18.87], [4.64, 6.02, 18.85], [3.26, 3.46, 18.85], [1.85, 2.61, 20.04], [1.47, 12.88, 20.05], [6.18, 5.19, 20.03], [5.85, 15.46, 20.05], [-0.0, 10.3, 20.05], [1.55, 7.74, 20.03], [4.77, 2.6, 20.05], [4.37, 12.88, 20.05], [5.86, 10.31, 20.04], [7.5, 7.76, 20.02], [2.92, 10.3, 20.05], [4.52, 7.74, 20.02], [3.21, 5.19, 20.02], [-0.44, 14.19, 22.39], [3.23, 3.9, 22.43], [2.43, 6.52, 22.39], [1.53, 9.12, 22.4], [0.56, 11.66, 22.37], [5.93, 3.9, 22.41], [5.13, 6.5, 22.4], [4.26, 9.12, 22.4], [3.32, 11.68, 22.38], [2.31, 14.2, 22.38], [7.82, 6.48, 22.42], [6.98, 9.1, 22.39], [6.07, 11.69, 22.39], [5.07, 14.22, 22.37], [4.42, 12.84, 12.79], [6.02, 10.29, 12.76], [1.44, 12.86, 12.67], [3.04, 10.24, 12.8], [4.68, 7.73, 12.74], [6.18, 5.16, 12.71], [0.06, 10.28, 12.77], [1.72, 7.72, 12.75], [3.27, 5.15, 12.7], [4.71, 2.58, 12.7], [0.34, 5.17, 12.73], [1.78, 2.6, 12.71], [5.79, 15.43, 12.72], [2.96, 12.01, 13.9], [4.55, 9.45, 13.93], [0.04, 12.02, 13.91], [1.58, 9.45, 13.94], [3.18, 6.88, 13.91], [4.7, 4.29, 13.9], [5.92, 12.01, 13.95], [0.23, 6.89, 13.92], [1.78, 4.31, 13.9], [3.26, 1.72, 13.86], [6.12, 6.89, 13.91], [7.62, 4.3, 13.92], [4.37, 14.58, 13.92], [2.92, 13.73, 15.1], [4.47, 11.16, 15.14], [0.0, 13.73, 15.1], [1.53, 11.17, 15.12], [3.09, 8.59, 15.15], [4.64, 6.02, 15.12], [5.87, 13.74, 15.13], [0.15, 8.6, 15.14], [1.71, 6.02, 15.13], [3.23, 3.43, 15.1], [6.04, 8.6, 15.13], [7.58, 6.02, 15.12], [6.16, 3.44, 15.12], [1.48, 12.88, 16.38], [3.01, 10.3, 16.4], [5.83, 15.45, 16.39], [0.08, 10.31, 16.4], [1.64, 7.73, 16.39], [3.2, 5.16, 16.38], [4.41, 12.88, 16.39], [5.96, 10.3, 16.4], [7.53, 7.73, 16.38], [1.8, 2.59, 16.38], [4.59, 7.73, 16.39], [6.14, 5.16, 16.38], [4.72, 2.59, 16.38], [1.47, 14.6, 17.65], [2.98, 12.02, 17.65], [7.63, 4.31, 17.65], [0.05, 12.02, 17.65], [1.56, 9.44, 17.65], [3.12, 6.87, 17.64], [4.4, 14.59, 17.65], [5.9, 12.01, 17.65], [7.45, 9.44, 17.64], [1.75, 4.31, 17.64], [4.5, 9.43, 17.65], [6.08, 6.87, 17.64], [4.69, 4.31, 17.65], [4.59, 14.12, 1.48], [0.95, 1.25, 1.5], [0.05, 3.84, 1.53], [6.44, 8.98, 1.5], [5.51, 11.56, 1.47], [1.86, 14.12, 1.49], [2.78, 3.83, 1.52], [1.89, 6.41, 1.51], [0.97, 8.99, 1.48], [0.05, 11.56, 1.48], [5.5, 3.83, 1.5], [4.61, 6.41, 1.52], [3.71, 8.99, 1.48], [2.78, 11.56, 1.47], [3.69, 12.85, 3.72], [5.5, 15.42, 3.72], [6.43, 5.13, 3.73], [5.51, 7.72, 3.72], [4.6, 10.29, 3.72], [0.96, 12.85, 3.72], [1.88, 2.56, 3.73], [0.96, 5.14, 3.73], [0.05, 7.72, 3.72], [-0.85, 10.28, 3.72], [4.59, 2.55, 3.74], [3.7, 5.13, 3.73], [2.78, 7.72, 3.72], [1.88, 10.28, 3.71], [2.76, 11.59, 5.96], [4.62, 14.15, 5.94], [5.51, 3.86, 5.96], [4.59, 6.44, 5.96], [3.69, 9.02, 5.96], [0.06, 11.58, 5.94], [0.98, 1.27, 5.97], [0.04, 3.86, 5.94], [6.41, 9.02, 5.96], [5.5, 11.58, 5.95], [1.86, 14.13, 6.0], [2.78, 3.86, 5.95], [1.87, 6.44, 5.95], [0.96, 9.01, 5.94], [1.86, 10.39, 8.16], [3.72, 12.92, 8.16], [4.64, 2.63, 8.12], [3.67, 5.14, 8.18], [2.76, 7.74, 8.17], [-0.83, 10.32, 8.15], [5.58, 15.44, 8.19], [6.4, 5.15, 8.18], [5.5, 7.72, 8.16], [4.58, 10.33, 8.2], [1.84, 2.62, 8.17], [0.94, 5.16, 8.17], [0.06, 7.74, 8.16], [1.0, 9.06, 10.39], [1.57, 13.74, 9.59], [2.73, 3.8, 10.37], [1.8, 6.37, 10.37], [5.66, 11.65, 10.37], [4.58, 14.12, 10.38], [5.47, 3.78, 10.39], [4.54, 6.36, 10.38], [3.7, 8.89, 10.39], [0.05, 11.68, 10.32], [0.89, 1.29, 10.4], [7.25, 6.39, 10.39], [6.38, 8.98, 10.39], [2.9, 11.58, 10.56]]}, "run_times": ["search for forms and paths on the learned potential PET-MAD, 17 runs (127 to 175 atoms): 3 to 2,758 s each on 8 vCPUs (AMD EPYC, Intel Xeon).", "search for forms and paths on the learned potential PET-MAD, 2 runs (174 to 176 atoms): 2,222 to 6,327 s each on 16 vCPUs (AMD EPYC, Intel Xeon).", "force constants on the learned potential PET-MAD, from which DFT's optimiser starts, 16 runs (174 to 175 atoms): 42 to 327 s each on 8 vCPUs (AMD EPYC, Intel Xeon).", "r²SCAN relaxations of forms, paths and saddles in the DFT code, 17 runs (174 to 175 atoms): 24 to 220 s each on one H100.", "r²SCAN single point, with a search for lower electronic states, in the DFT code, 20 runs (127 to 175 atoms): 34 to 69 s each on one H100.", "PBEsol stresses of the perfect crystal, for its lattice, in the DFT code (1 atoms): 5 s on 16 vCPUs (AMD EPYC).", "PBEsol single point, with a search for lower electronic states, in the DFT code, 9 runs (127 to 175 atoms): 28 to 33 s each on one H100.", "RPBE stresses of the perfect crystal, for its lattice, in the DFT code (1 atoms): 4 s on 16 vCPUs (AMD EPYC).", "RPBE single point, with a search for lower electronic states, in the DFT code, 9 runs (127 to 175 atoms): 19 to 31 s each on one H100.", "r²SCAN single point, with a search for lower electronic states, in the DFT code (175 atoms): 56 s on one H200.", "PBEsol single point, with a search for lower electronic states, in the DFT code (175 atoms): 27 s on one H200.", "RPBE single point, with a search for lower electronic states, in the DFT code (175 atoms): 27 s on one H200.", "r²SCAN relaxations of forms, paths and saddles in the DFT code, 5 runs (127 to 128 atoms): 685 to 2,073 s each on 8 vCPUs (AMD EPYC 9755).", "r²SCAN single point, with a search for lower electronic states, in the DFT code (128 atoms): 387 s on 16 vCPUs (AMD EPYC).", "PBEsol single point, with a search for lower electronic states, in the DFT code (128 atoms): 217 s on 16 vCPUs (AMD EPYC).", "RPBE single point, with a search for lower electronic states, in the DFT code (128 atoms): 160 s on 16 vCPUs (AMD EPYC)."]}